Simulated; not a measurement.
{"formula": "BaCuGa2", "space_group": "Cmcm", "property": "relaxed structure and formation energy", "method": {"name": "r²SCAN", "program": "dft", "known_error": "On alloys and other crystals with few anions or none in our tests, it missed measured formation enthalpies by 0.05 eV per atom and volumes by 1.5% on average. Its competing phases and elements may have used any of our builds. Put on one zero, their energies agreed within 0.13 meV per atom in nine of ten, but about one magnetic run in fifty ended in another state."}, "notes": ["A learned potential took the relaxation's first steps, and DFT finished it. No distortion of lower symmetry was looked for, except any that an order of spins or orbitals brings, so the crystal may be unstable against one.", "The hull is built from a list of measured and predicted phases of these elements, in the same method. Most of those were relaxed by a learned potential and then loosely by DFT, which in a few left the potential's cell as it was.", "In our tests the cohesive energies of 22 transition metals missed by 0.4 eV per atom on average, and a compound carries its elements' errors in proportion.", "The states at the Fermi level are averaged over about 0.1 eV.", "The formation energy is relative to bcc Ba, fcc Cu and α-Ga.", "Our list of phases has no other structure of this formula, so none was compared."], "structure": {"cell": {"a": 4.133, "b": 12.344, "c": 7.159}, "sites": [["Ba", "4c", 0, 0.0421, 0.25], ["Cu", "4c", 0, 0.767, 0.25], ["Ga", "8f", 0, 0.3172, 0.0647]], "relaxed_in": "r²SCAN", "before_relaxation": {"source": "a calculated one from the Alexandria database", "space_group": "Cmcm", "cell": {"a": 4.207, "b": 12.403, "c": 7.218}, "sites": [["Ba", "4c", 0, 0.0456, 0.25], ["Cu", "4c", 0, 0.7716, 0.25], ["Ga", "8f", 0, 0.3205, 0.0629]]}}, "values": {"formation_energy_eV_per_atom": -0.41, "energy_above_hull_meV_per_atom": 23, "cohesive_energy_eV_per_atom": 3.31, "band_gap_eV": 0.0, "states_at_fermi_level_per_eV_per_atom": 0.41, "unenhanced_sommerfeld_coefficient_mJ_per_K2_per_mol_of_atoms": 0.96, "density_g_per_cm3": 6.19, "volume_Å3_per_atom": 22.83, "magnetic_order": "none", "dimensions_of_bonding": 3, "is_polar": false, "nearest_neighbours_Å": {"Cu–Ga": 2.48, "Ba–Cu": 3.4}, "neighbours": {"Ba": "3 Cu (1 at 3.40 and 2 at 3.46 Å), 10 Ga (4 at 3.52, 2 at 3.65 and 4 at 3.71 Å) and 4 Ba (2 at 3.73 and 2 at 4.13 Å)", "Cu": "6 Ga (2 at 2.48 and 4 at 2.53 Å) and 3 Ba (1 at 3.40 and 2 at 3.46 Å)", "Ga": "3 Cu (1 at 2.48 and 2 at 2.53 Å), 3 Ga (1 at 2.65 and 2 at 2.81 Å) and 5 Ba (2 at 3.52, 1 at 3.65 and 2 at 3.71 Å)"}, "lowest_mixture_of_other_formulas": [{"formula": "BaGa2", "space_group": "P6/mmm", "share_of_atoms": 0.75, "formation_energy_eV_per_atom": -0.577, "structure_is_from": "the Materials Project"}, {"formula": "Cu", "share_of_atoms": 0.25}], "energy_above_that_mixture_meV_per_atom": 23}, "notes_on_the_results": {"notes": ["The relaxed crystal is itself among the listed phases, one from Alexandria.", "No moments survive from a start with parallel spins."]}, "run_times": {"relaxation_and_ground_state": ["The learned potential PET-MAD, first guess at the structure, which DFT may not use (8 atoms): 13 s on 4 vCPUs (AMD EPYC).", "r²SCAN single point, 4 runs (8 atoms): from 9 s (192 k-points, light settings) to 23 s (480 k-points) on 4 vCPUs (AMD EPYC), summing to 60 s.", "r²SCAN relaxation (8 atoms, 216 k-points, 5 steps): 8 s on 16 vCPUs (AMD EPYC).", "r²SCAN single point with band energies (8 atoms, 240 k-points, bands at 208 k-points): 12 s on 16 vCPUs (AMD EPYC).", "Together these used 10 vCPU-minutes."]}}